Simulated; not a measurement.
{"formula": "AgNi(SO4)F", "space_group": "P-1", "property": "band gap", "method": {"name": "HSE06, without phonons or spin–orbit coupling", "program": "dft", "known_error": "In our tests on 44 magnetic insulators of 3d metals, HSE06 missed the measured gap, mostly an edge of absorption, by 0.7 eV on average, and was usually too wide."}, "notes": ["Whether the gap is direct is judged in the zone of the magnetic cell, which is twice as large as the crystal's primitive cell and folds its bands.", "Excitations within a partly filled d shell can absorb light far below this gap.", "The remaining notes are on the crystal's structure and ground state.", "r²SCAN+U can choose the wrong magnetic order, or give one to a crystal that really has none."], "structure": {"cell": {"a": 5.439, "b": 5.538, "c": 7.182, "alpha": 107.72, "beta": 102.85, "gamma": 104.92}, "sites": [["Ag", "2i", 0.3445, 0.6619, 0.2089], ["Ni", "1a", 0, 0, 0], ["Ni", "1b", 0, 0, 0.5], ["S", "2i", 0.3113, 0.6831, 0.7311], ["O", "2i", 0.1115, 0.6871, 0.8428], ["O", "2i", 0.2445, 0.4072, 0.5788], ["O", "2i", 0.3192, 0.8771, 0.6254], ["O", "2i", 0.4185, 0.2395, 0.1154], ["F", "2i", -0.041, 0.1156, 0.7701]], "relaxed_in": "r²SCAN+U (U = 2.4 eV on Ni)", "starting_structure": "a calculated one from the Open Quantum Materials Database"}, "values": {"band_gap_eV": 4.82, "gap_type": "indirect", "least_direct_gap_eV": 4.88, "sizes_of_the_largest_moments_within_atomic_spheres_μB": {"Ni": 1.73}}, "ground_state": {"method": "r²SCAN+U", "program": "dft", "energy_above_hull_meV_per_atom": 19, "band_gap_eV": 3.39, "magnetic_order": "antiferromagnetic"}, "run_times": {"this_property": ["HSE06 single point with band energies (32 atoms, 18 k-points, bands at 10 k-points, spin-polarised): 96 s on 16 vCPUs (AMD EPYC)."]}}